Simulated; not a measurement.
{"fragment": "SiCH3", "formula": "SiCH3", "face": "NiSi(111)", "about": "Part of a network of reactions for the thermal atomic layer deposition of NiSi on itself. The slab was cut from the crystal at rev-vdW-DF2's lattice (a = 5.156, b = 3.364, c = 5.600 Å), and is 8.2 Å thick, with its lowest 57% of atoms held and Ni and Si outermost. In rev-vdW-DF2 it had the lowest surface energy, by only 1 to 3%, of 39 endings of 9 low-index faces that aren't polar, each in its smallest cell, at chemical potentials midway between those of the film's equilibria with its two neighbouring solids. In rev-vdW-DF2's tests of this slab with Cl, CO and an adatom, a finer k-mesh than the energies' moved an energy of adsorption by up to 0.01 eV (0.8%), a wider cell (where the site was the same) by 0.009 eV (0.7%), and more held layers by 0.03 eV (2.3%), where the percentages are of those energies' mean size.", "method": "Plane-wave PAW DFT. rev-vdW-DF2 made the structures and vibrations, from starts that learned potentials proposed, and r²SCAN+rVV10, optB88-vdW and RPBE are single points on those structures. optB88-vdW is close kin to rev-vdW-DF2, so their agreement shows little, and RPBE has no dispersion, so it binds large fragments too weakly. A star marks what is adsorbed. Each fragment is alone in its cell on a clean face, where a film that grows is crowded and rough. Energies are electronic, with no zero-point energy unless they say so. The slab is Ni42Si48, with its lowest 51 atoms held, in a cell of 1.16 nm² by 25 Å, with a dipole correction. Its k-mesh is 2×2 shifted for structures and 3×3 shifted for energies, which are extrapolated from a Gaussian smearing of 0.2 eV. Each energy had a search for lower electronic states. rev-vdW-DF2's also tested for a magnet, and the other methods have spin only where it found one. Free molecules and solids were relaxed in rev-vdW-DF2 too, in cells and meshes of their own, and each method has one cutoff for them and the slab. Atoms count as bonded within 1.22 times the sum of their covalent radii plus 0.1 Å, and hollows of different stacking aren't told apart. Wavenumbers are with the slab held still, so by the reduced mass the stretch of a bond to one of its atoms is too low, by up to about half where that atom is much the lighter.", "search": "The learned potential PET-MAD relaxed 40 starts, which were made by docking it at random sites. It then tried 16 changes to the lowest. Another learned potential relaxed 96 more starts. DFT relaxed 3 of the proposed structures.", "known_errors": ["Against 9 binding energies of H, O and small molecules on Ru, Rh and Ir, derived from measurements, the mean absolute error was 0.33 eV (29% of the mean size) in rev-vdW-DF2, 0.49 (43%) in r²SCAN+rVV10, 0.33 (29%) in optB88-vdW and 0.29 (25%) in RPBE. In rev-vdW-DF2, all of them were too strong. RPBE's error is mostly that of NH₃ and two alkanes, which it binds too weakly or not at all. In rev-vdW-DF2, 7 differences between them of over 0.2 eV (0.61 on average) were 25% off, and 100% had the right sign. So rev-vdW-DF2 missed our pass mark (0.2 eV and 25%, with differences under 50% off and 85% right in sign). Trends between faces are barely tested. No measured case had a halogen, a precursor or a large ligand, or was on Mo or a compound.", "A random 75 early fragments were searched again, about three times as hard and from another seed. In rev-vdW-DF2 that found a state over 0.1 eV lower (3% of a mean formation energy) in 6 of them, by at most 0.8 eV. The larger ones among them had had about 50 to 65 starts on PET-MAD, where later ones have 112."], "formation_energy_eV": {"reaction": "CH4(g) + SiH4(g) → SiCH3* + 2.5 H2(g)", "rev-vdW-DF2": -0.88, "r²SCAN+rVV10": -1.04, "optB88-vdW": -0.74, "RPBE": -0.39, "range": "0.65 eV, 85% of their mean size (0.30 eV without RPBE)", "signs": "agree"}, "in_rev-vdW-DF2": {"bonded": "Si to 2 Ni and 3 Si", "bonds_to_the_slab_Å": {"Si5–Si(s)": [2.38, 2.42, 2.44], "Si5–Ni(s)": [2.53, 2.61]}, "own_bonds_Å": {"C1–H2": 1.1, "C1–H3": 1.1, "C1–H4": 1.1, "C1–Si5": 1.89}, "bader_charge_e": 0.16, "bader_charges_e": {"C1": -0.69, "H2": 0.03, "H3": 0.03, "H4": 0.03, "Si5": 0.77}, "work_function_eV": {"clean": 4.92, "with_it": 4.66}, "d_band_centre_of_the_bonded_atoms_when_clean_eV": -2.1, "largest_move_of_a_slab_atom_Å": 0.22, "wavenumbers_cm-1": "77 107 128 207 234 286 662 747 759 1213 1389 1397 2936 3019 3032", "poses_and_their_eV_above_it_on_the_structures_mesh": [["Si to 2 Ni and 3 Si", 0.0], ["Si to 1 Ni and 3 Si", 0.33]], "structure_Å": "C1 0.00 0.00 2.44; H2 -0.89 0.61 2.63; H3 0.90 0.62 2.57; H4 0.04 -0.82 3.17; Si5 -0.01 -0.73 0.69; Ni(s) 1.28 0.09 -1.32; Si(s) -0.78 1.07 -0.73; Si(s) -1.05 -2.68 -0.19; Ni(s) -2.45 -0.68 -0.24; Si(s) 2.15 -1.64 0.06"}, "run_times": ["a search for a fragment's poses with the learned potential PET-MAD (95 atoms): 245 s on 16 vCPUs (AMD EPYC).", "relaxations with a learned potential, and not DFT (95 atoms): 17 s on one shared H100.", "rev-vdW-DF2 relaxation of a slab, 4 runs (90 to 95 atoms): 40 to 165 s each on 16 vCPUs (AMD EPYC).", "rev-vdW-DF2 single point on a slab, with a search for lower electronic states, 3 runs (90 to 95 atoms): 27 to 352 s each on 16 vCPUs (AMD EPYC).", "r²SCAN+rVV10 single point on a slab, with a search for lower electronic states, 2 runs (90 to 95 atoms): 126 to 190 s each on 16 vCPUs (AMD EPYC).", "optB88-vdW single point on a slab, with a search for lower electronic states, 2 runs (90 to 95 atoms): 44 to 90 s each on 16 vCPUs (AMD EPYC).", "RPBE single point on a slab, with a search for lower electronic states, 2 runs (90 to 95 atoms): 29 to 113 s each on 16 vCPUs (AMD EPYC).", "rev-vdW-DF2 force constants of an adsorbate by finite differences in the DFT code (95 atoms): 555 s on 16 vCPUs (AMD EPYC)."]}